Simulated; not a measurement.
{"subject": "Segregation of O to the coincidence interface of Rh(111) with Si-terminated 3C-SiC(111)", "series": ["Guests at the coincidence interface of Rh(111) with Si-terminated 3C-SiC(111), in which the guest changes", "O at the interfaces of Rh (fcc), in which the other material or the faces that meet changes"], "method": "Plane-wave PAW r²SCAN, at a cutoff of 540 eV, with no spin–orbit coupling, zero-point energy or entropy. The periodic cell has 156 sites and one guest for every 0.75 nm² of the interface, 9.3 Å from its images. Its size is fixed, and its second interface, whose atoms are held, is 15.2 Å away across the Rh. The learned potential PET-MAD proposed forms at the interface from 49 starts. r²SCAN relaxed 8 of those forms, mostly the likeliest to be lowest. The perfect crystal, in a cell of 108 sites, was searched likewise. The starts had the guest both on sites and in holes, and an atom that it replaces goes to the perfect crystal. A guest beside a vacancy wasn't tried, and a large one may lie lower there. Nor was it tried on the sites of the SiC or inside that, where it may lie lower. Relaxations ran to 0.015 eV/Å, looser than the program's default, on 6 k-points with a Gaussian smearing of 0.25 eV. Each energy is a single point on 33 k-points, at a smearing of 0.15 eV, with a search for lower electronic states, extrapolated to no smearing. In those the program solves a few k-points and interpolates to the rest, which isn't its default, and the search's trials take a coarser mesh. The other cells' meshes are about as dense. The other methods are such single points on r²SCAN's lowest structures, scaled to their own volume of Rh: PBEsol (510 eV, lengths × 0.9943) and RPBE (510 eV, lengths × 1.0142). Neighbours are an element's atoms up to 1.25 times as far as its nearest. A segregation energy is a form's energy less that of the guest's lowest form in the perfect crystal, so a negative one means that the interface binds it. Whether the guest would dissolve or precipitate isn't tested.", "known_errors": "In our tests on 6 cases at interfaces, twice the area moved the lowest segregation energy by 0.04 eV on average (8% of the mean size, and at most 0.11 eV), and the change in the work of separation by 0.07 eV on average (8% of the mean size, and at most 0.18 eV). Harder searches on other potentials found a form over 0.05 eV lower, in the bulk or at the interface, in none of 20 random cases, and on the faces in 4 of 20. None of those tests had a compound wire or SiO2. ", "lab_check": "Too few measurements could be compared to pass or fail our segregation energies at interfaces. Against the only one, a loosely measured enthalpy at Al's interface with Al₂O₃, r²SCAN bound the guest too weakly, by 57% of the measured size.", "clean_interface": {"method": "r²SCAN", "surface_cells_of_wire_and_partner": [4, 3], "angle_between_their_shortest_lattice_vectors_deg": 30.0, "wire_strain_percent": 0, "partner_principal_strains_percent": [0.7, 0.7], "wire_thickness_A": 15.2, "partner_thickness_A": 10.2, "wire_atoms_in_a_full_layer": 12, "wire_atoms_added_at_the_interface": 0, "wires_outer_layers": [{"atoms": 12, "spacing_from_the_partners_first_layer_A": 2.18}], "pairs_across_the_interface": {"Rh-C": {"shortest_A": 2.6, "within_2.62_A": {"pairs_per_nm2": 4.0, "mean_A": 2.6}}, "Rh-Si": {"shortest_A": 2.37, "within_3.04_A": {"pairs_per_nm2": 24.0, "mean_A": 2.56}}}, "work_of_separation_J_m2": 4.39, "work_of_parting_one_layer_within_the_wire_J_m2": 3.78, "found_by": "learned potentials' searches over translations and the number of the wire's atoms, with the lowest forms relaxed in r²SCAN. The orientation and termination were chosen, and the interface was kept sharp."}, "in_the_perfect_crystal": [{"form": "interstitial", "r²SCAN": {"nearest_site_of_the_clean_cell_A": 1.64, "guest_to_neighbours_A": {"Rh": [1.91, 1.91, 1.91, 1.91]}, "guest_Voronoi_volume_A3": 10.2, "largest_move_of_the_host_A": 0.26, "guest_Bader_charge_e": -0.87, "guest_Hirshfeld_moment_muB": 0.0}, "PBEsol": {"guest_Hirshfeld_moment_muB": 0.0}, "RPBE": {"guest_Hirshfeld_moment_muB": 0.0}}, {"form": "in place of Rh", "r²SCAN": {"site_without_the_guest": {"neighbours": "12 Rh at a mean 2.69 Å", "Voronoi_volume_A3": 13.7}, "guest_off_that_site_A": 1.05, "guest_to_neighbours_A": {"Rh": [1.97, 1.97, 1.97]}, "guest_Voronoi_volume_A3": 12.9, "largest_move_of_the_host_A": 0.07, "guest_Bader_charge_e": -0.8, "guest_Hirshfeld_moment_muB": 0.0, "above_the_lowest_eV": 0.29}}], "at_the_interface": [{"form": "in place of Rh, 0.4 Å from the plane (the roomiest site)", "such_places_per_nm2": 11.99, "r²SCAN": {"site_without_the_guest": {"neighbours": "1 Si at a mean 2.37 Å and 9 Rh at a mean 2.68 Å", "Voronoi_volume_A3": 14.1}, "guest_off_that_site_A": 1.13, "guest_to_neighbours_A": {"Si": [1.66], "Rh": [2.04, 2.12]}, "guest_Voronoi_volume_A3": 13.7, "largest_move_of_the_host_A": 0.25, "guest_Bader_charge_e": -1.31, "guest_Hirshfeld_moment_muB": 0.0, "segregation_energy_eV": -1.93}, "PBEsol": {"guest_Hirshfeld_moment_muB": 0.0}, "RPBE": {"guest_Hirshfeld_moment_muB": 0.0}}, {"form": "interstitial, 0.2 Å from the plane", "such_places_per_nm2": 11.99, "r²SCAN": {"nearest_site_of_the_clean_cell_A": 1.42, "guest_to_neighbours_A": {"Si": [1.66], "Rh": [1.97, 2.01, 2.06]}, "guest_Voronoi_volume_A3": 10.1, "largest_move_of_the_host_A": 0.38, "guest_Bader_charge_e": -1.28, "guest_Hirshfeld_moment_muB": 0.0, "segregation_energy_eV": -1.87}}, {"form": "interstitial, 0.2 Å from the plane", "such_places_per_nm2": 11.99, "r²SCAN": {"nearest_site_of_the_clean_cell_A": 1.39, "guest_to_neighbours_A": {"Si": [1.66], "Rh": [1.94, 2.0, 2.08]}, "guest_Voronoi_volume_A3": 10.1, "largest_move_of_the_host_A": 0.39, "guest_Bader_charge_e": -1.25, "guest_Hirshfeld_moment_muB": 0.0, "segregation_energy_eV": -1.59}}, {"form": "interstitial, 2.4 Å from the plane", "such_places_per_nm2": 4.0, "r²SCAN": {"nearest_site_of_the_clean_cell_A": 1.47, "guest_to_neighbours_A": {"Rh": [1.95, 1.95, 1.95, 1.95]}, "guest_Voronoi_volume_A3": 10.4, "largest_move_of_the_host_A": 0.48, "guest_Bader_charge_e": -0.88, "guest_Hirshfeld_moment_muB": 0.0, "segregation_energy_eV": -1.2}}, {"form": "interstitial, 0.8 Å from the plane, towards the SiC", "such_places_per_nm2": 11.99, "r²SCAN": {"nearest_site_of_the_clean_cell_A": 1.1, "guest_to_neighbours_A": {"C": [1.45], "Si": [1.62]}, "guest_Voronoi_volume_A3": 10.0, "largest_move_of_the_host_A": 0.45, "guest_Bader_charge_e": -1.39, "guest_Hirshfeld_moment_muB": 0.0, "segregation_energy_eV": -0.99}}, {"form": "interstitial, 0.9 Å from the plane, towards the SiC", "such_places_per_nm2": 11.99, "r²SCAN": {"nearest_site_of_the_clean_cell_A": 0.93, "guest_to_neighbours_A": {"C": [1.44], "Si": [1.63]}, "guest_Voronoi_volume_A3": 10.1, "largest_move_of_the_host_A": 0.79, "guest_Bader_charge_e": -1.39, "guest_Hirshfeld_moment_muB": 0.0, "segregation_energy_eV": -0.78}}, {"form": "in place of Rh, 3.6 Å from the plane (the tightest site)", "such_places_per_nm2": 4.0, "r²SCAN": {"site_without_the_guest": {"neighbours": "12 Rh at a mean 2.68 Å", "Voronoi_volume_A3": 13.6}, "guest_off_that_site_A": 1.0, "guest_to_neighbours_A": {"Rh": [1.97, 1.98, 1.98]}, "guest_Voronoi_volume_A3": 12.8, "largest_move_of_the_host_A": 0.12, "guest_Bader_charge_e": -0.81, "guest_Hirshfeld_moment_muB": 0.0, "segregation_energy_eV": -0.07}}], "lowest_form": {"segregation_energy_eV": {"r²SCAN": -1.93, "PBEsol": -1.74, "RPBE": -1.85}, "agreement": "The methods agree on the sign. In r²SCAN, PBEsol and RPBE the interface binds the guest. They span 0.19 eV, or 10% of the largest."}, "cohesion": {"method": "The cell is parted between its two materials by 13 Å of vacuum, with a dipole correction, and relaxed. The change in the work of separation is the guest's energy on the faces less that in its lowest form at the interface (Rice and Wang's measure), so a positive one strengthens it and a negative one embrittles it. This is ideal brittle parting, with no plasticity, and it matters only as far as the guest gathers there. r²SCAN relaxed 6 of the potential's forms on the faces. The two materials stay joined at the cell's second interface.", "lab_check": "This sort missed its lab check, of the sign of a guest's effect on adhesion. With the guest in the lowest form that counted on either face, r²SCAN (in some cases r²SCAN+rVV10) had the right sign in 12 of 13 cases where it lowers a measured adhesion, and in 6 of 11 where it raises one (3 of 11 before we found values on oxides' faces unsound, and stopped counting them). With the guest kept on the wire's face those were 9 of 13 and 9 of 11. Most of the measurements are loose, and a bare face can be far more reactive than a real one.", "doubts": ["Some of these results are doubtful; see the notes after them."], "with_the_guest_on_the_face_of_the_wire": {"form": "added, 1.3 Å beyond the outermost plane of the face of Rh", "r²SCAN": {"guest_to_neighbours_A": {"Rh": [1.98, 1.98, 1.98]}, "largest_move_of_the_host_A": 0.1, "guest_Bader_charge_e": -0.79, "guest_Hirshfeld_moment_muB": 0.0, "change_in_work_function_eV": 0.19, "segregation_energy_eV": -3.22}, "PBEsol": {"guest_Hirshfeld_moment_muB": 0.0}, "RPBE": {"guest_Hirshfeld_moment_muB": 0.0}, "change_in_work_of_separation_eV_per_guest": {"r²SCAN": -1.3, "PBEsol": -1.83, "RPBE": -1.41}, "at_this_coverage": {"r²SCAN": {"J_m2": -0.28, "percent_of_the_clean_work": -6.3}}, "agreement": "The methods agree on the sign. In r²SCAN, PBEsol and RPBE it lowers the work of this parting, which isn't the easiest. They span 0.53 eV, or 29% of the largest."}, "with_the_guest_on_the_face_of_the_other_material": {"form": "added, 1.2 Å beyond the outermost plane of the face of SiC", "r²SCAN": {"guest_to_neighbours_A": {"Si": [1.77, 1.77], "C": [2.4, 2.8, 2.8]}, "largest_move_of_the_host_A": 0.28, "guest_Bader_charge_e": -1.6, "guest_Hirshfeld_moment_muB": 0.05, "change_in_work_function_eV": -0.03, "segregation_energy_eV": -4.8}, "PBEsol": {"guest_Hirshfeld_moment_muB": 0.05}, "RPBE": {"guest_Hirshfeld_moment_muB": 0.05}, "change_in_work_of_separation_eV_per_guest": {"r²SCAN": -2.87, "PBEsol": -3.57}, "at_this_coverage": {"r²SCAN": {"J_m2": -0.61, "percent_of_the_clean_work": -14.0}}}, "notes_on_the_results": {"doubts": ["In r²SCAN, PBEsol and RPBE, on the faces, the cell without the guest is magnetic, and the guest can change its moments.", "The clean Rh parts more easily within itself, so this isn't where the joint would break, and its own atoms may also gain by staying on the other face."]}}, "structure": {"about": "The lowest form at the interface, relaxed in r²SCAN, in Å, from the guest outwards. The interface is normal to z.", "cell": [[8.062, 4.654, 0.0], [-8.062, 4.654, 0.0], [0.0, 0.0, 25.422]], "atoms": "O 0.00 0.00 0.00; Si -0.19 -0.13 1.64; Rh 0.58 -1.80 -0.76; Rh 1.91 0.62 -0.67; C 0.68 1.41 2.24; Rh -2.11 -1.75 -0.72; C 0.69 -1.72 2.15; C -1.98 -0.15 2.17; Rh 0.58 2.94 -0.72; Rh -0.72 -0.96 -2.90; Si 2.44 1.35 1.53; Rh 0.59 1.36 -2.89; Si -0.17 2.96 1.53; Si 2.51 -1.72 1.55; Rh -3.44 0.60 -0.71; Si -2.94 1.35 1.50; Rh -2.08 2.92 -0.55; Rh 1.95 -0.97 -2.90; Si -0.24 -3.30 1.53; Si -2.85 -1.72 1.51; Rh -2.05 1.35 -2.80; Rh 3.27 -1.76 -0.69; C 3.36 -0.16 2.22; C -2.01 2.95 2.06; Rh -0.72 -4.05 -0.69; Si 0.68 1.40 4.10; C -2.01 -3.26 2.22; Rh 0.60 -3.30 -2.91; Si 0.68 -1.73 4.07; Si -2.01 -0.17 4.07; Rh 3.28 1.37 -2.84; Rh -3.42 -0.98 -2.86; Rh -0.74 3.66 -2.86; Rh 4.64 0.57 -0.69; Rh -2.08 -3.31 -2.90; C 1.56 -0.17 4.70; C -1.13 1.40 4.68; Rh -4.77 -1.76 -0.55; Rh 0.63 -0.19 -5.07; C -1.11 -1.72 4.69; Si 3.36 -0.16 4.09; Si 5.12 -0.11 1.52; C -4.69 1.39 2.23; Si -2.02 2.94 4.03; C -4.69 -1.71 2.07; Rh -2.06 -0.19 -5.04; Rh -0.73 2.12 -5.05; Rh 4.66 -0.98 -2.85; Si -2.02 -3.27 4.09; Rh -0.72 -2.52 -5.08; Rh -4.76 1.36 -2.90; C 1.58 2.94 4.70; Si -5.62 -0.11 1.52; Rh 1.97 2.14 -5.06; C 1.57 -3.27 4.71; Rh 1.96 -2.53 -5.07; C -3.81 -0.18 4.68; Rh 3.32 -0.19 -5.04; Rh -6.11 0.57 -0.69; Si -4.70 1.38 4.09; Si -4.70 -1.72 4.04; Rh -3.40 2.14 -5.05; C 4.25 1.40 4.69; C 4.27 -1.72 4.69; Rh -3.41 -2.53 -5.06; Si 1.56 -0.18 6.59; Rh -6.08 -0.98 -2.87; Si -1.13 1.39 6.58; Si -1.12 -1.72 6.58; Rh -4.74 -0.20 -5.07; C -0.24 -0.16 7.20; Rh -0.72 0.59 -7.25; Si 1.57 2.93 6.59; Rh 0.63 -1.74 -7.26; Si 1.56 -3.27 6.59; Rh 1.97 0.58 -7.25; Si -3.81 -0.18 6.58; C -7.38 -0.16 2.23; C 2.45 1.37 7.20; Rh -2.06 -1.74 -7.26; C -0.22 2.93 7.19; C 2.47 -1.72 7.20; Rh 0.63 2.91 -7.26; Rh 6.00 -0.20 -5.06; C -2.93 1.37 7.19; C -0.24 -3.29 7.20; C -2.91 -1.73 7.20; Si 4.24 1.39 6.58; Si 4.26 -1.72 6.58; Rh -3.40 0.58 -7.26; Rh -2.05 2.91 -7.25; Rh 3.33 -1.74 -7.24; Rh -0.71 -4.07 -7.25; C 6.93 -0.18 4.68; Si -7.39 -0.16 4.09; Rh 4.66 0.59 -7.26; Rh -4.75 -1.74 -7.24; C 5.14 -0.16 7.20; Rh -7.43 -0.21 -5.06; Si -0.24 -0.18 9.10; C -5.61 -0.16 7.20; Rh -6.09 0.59 -7.26; Si 2.45 1.38 9.10; Rh -0.71 -0.96 -9.46; Rh 0.64 1.36 -9.43; Si 6.93 -0.18 6.58; Si -0.25 2.92 9.10; Si 2.44 -1.73 9.10; Si -2.93 1.38 9.10; Si -0.24 -3.28 9.10; Rh 1.98 -0.96 -9.45; Si -2.93 -1.73 9.10; C 0.65 -1.73 9.59; Rh -2.05 1.36 -9.46; C 0.66 1.37 9.74; C -2.03 -0.18 9.73; Rh 0.64 -3.29 -9.46; Rh -3.39 -0.96 -9.46; Rh 3.33 1.36 -9.46; Rh -0.70 3.69 -9.46; Rh -2.05 -3.29 -9.43; C -2.03 2.92 9.59; C 3.34 -0.18 9.73; Si 5.14 -0.18 9.10; C -2.03 -3.28 9.74; Rh 4.67 -0.96 -9.46; Rh -4.74 1.37 -9.43; Si -5.61 -0.18 9.10; C -4.72 -1.73 9.59; C -4.72 1.37 9.74; Rh -6.08 -0.96 -9.46; Rh -0.69 0.58 11.58; Rh 0.64 -0.17 -11.62; Rh 2.01 0.60 11.58; Rh 0.65 -1.73 11.65; Rh -0.68 2.14 -11.62; Rh -2.04 -0.18 -11.69; Rh -2.04 -1.72 11.58; Rh -0.71 -2.52 -11.62; Rh 0.65 2.94 11.58; Rh 1.98 2.13 -11.62; Rh 2.00 -2.51 -11.62; Rh -3.36 0.60 11.58; Rh 3.33 -0.18 -11.68; Rh 3.33 -1.72 11.58; Rh -2.03 2.92 11.65; C -7.41 -0.18 9.73; Rh -0.67 -4.06 11.58; Rh -3.39 2.13 -11.62; Rh -3.37 -2.51 -11.62; Rh 4.68 0.58 11.58; Rh -4.73 -0.17 -11.62; Rh -4.72 -1.73 11.65; Rh 6.02 -0.17 -11.62; Rh -6.07 0.58 11.58; Rh -7.42 -0.18 -11.68"}, "run_times": ["relaxations with the learned potential PET-MAD, which propose the guest's sites, 3 runs (108 to 156 atoms): 64 to 401 s each on 16 vCPUs (AMD EPYC).", "r²SCAN relaxation, 16 runs (108 to 157 atoms): 141 to 790 s each on 8 vCPUs (AMD EPYC, Intel Xeon).", "r²SCAN single point, with a search for lower electronic states, in the DFT code, 3 runs (108 to 157 atoms): 40 to 69 s each on one H100.", "r²SCAN single point, with a search for lower electronic states, in the DFT code, 12 runs (108 to 157 atoms): 40 to 207 s each on one H200.", "PBEsol stresses of the perfect crystal, for its lattice, in the DFT code (1 atoms): 6 s on 16 vCPUs (AMD EPYC).", "PBEsol single point, with a search for lower electronic states, in the DFT code, 7 runs (108 to 157 atoms): 24 to 68 s each on one H200.", "RPBE stresses of the perfect crystal, for its lattice, in the DFT code (1 atoms): 5 s on 16 vCPUs (AMD EPYC).", "RPBE single point, with a search for lower electronic states, in the DFT code, 6 runs (109 to 157 atoms): 27 to 112 s each on one H200.", "RPBE single point, with a search for lower electronic states, in the DFT code, 2 runs (108 to 157 atoms): 22 to 80 s each on one H100.", "r²SCAN relaxation, 4 runs (156 to 157 atoms): 34 to 71 s each on one H200.", "r²SCAN relaxation, in which at least one calculation stopped for want of memory, 5 runs: 913 to 2,750 s each on 16 vCPUs (AMD EPYC, Intel Xeon).", "r²SCAN relaxation, 5 runs (156 to 157 atoms): 729 to 2,815 s each on 32 vCPUs (AMD EPYC, Intel Xeon).", "r²SCAN single point, with a search for lower electronic states, in the DFT code (157 atoms): 3,634 s on 32 vCPUs (AMD EPYC 9755).", "PBEsol single point, with a search for lower electronic states, in the DFT code (157 atoms): 77 s on one H100."]}